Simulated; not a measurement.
{"formula": "LiEuH3", "space_group": "Pm-3m", "property": "Bader charges", "method": {"name": "r²SCAN, with Bader's analysis of the density", "program": "our DFT code", "known_error": "In our tests on over 100 crystals, our DFT code's and VASP's mean charges of an element differed by 0.01 e in the median, and by about 0.3 e at most, in perchlorates, where our DFT code's match a calculation with all the electrons."}, "notes": ["A Bader charge is not an oxidation state: in a salt it's usually smaller, and in an alloy it also counts how the atoms share the space.", "Our own script averages the atoms' charges, and gives any maximum of the density on a bond between two like atoms of a non-metal or metalloid to those atoms.", "Electrons between the atoms, as in an electride, count as an atom's unless the density has a maximum there.", "The remaining notes are on the crystal's structure and ground state.", "r²SCAN can make the volume of a compound of divalent Eu 5% too small.", "r²SCAN can choose the wrong magnetic order in a metal."], "caution": "The crystal's structure or ground state is in some doubt; see the notes after the results.", "values": {"mean_charges_e": {"Li": 0.85, "Eu": 1.39, "H": -0.75}, "mean_basin_volumes_Å3": {"Li": 3.0, "Eu": 19.4, "H": 9.7}}, "structure": {"cell": {"a": 3.72}, "sites": [["Li", "1a", 0, 0, 0], ["Eu", "1b", 0.5, 0.5, 0.5], ["H", "3d", 0.5, 0, 0]], "relaxed_in": "r²SCAN", "starting_structure": "a measured one, of the deuterated compound, from the Crystallography Open Database"}, "ground_state": {"method": "r²SCAN", "program": "our DFT code", "energy_above_hull_meV_per_atom": 0, "magnetic_order": "ferromagnetic"}, "notes_on_the_results": {"notes": ["The remaining notes are on the crystal's structure and ground state.", "Its volume ends 5% smaller than in the measured structure from which it began, which is beyond the usual error.", "r²SCAN puts europium's filled 4f states too high, which often closes a gap, and then makes its magnetic order unreliable. In that functional the crystal's electrons nearly fill whole bands, so the real one may well be a semiconductor."]}, "run_times": {"this_property": ["Our DFT code, r²SCAN single point with Bader charges (5 atoms, 2,048 k-points, spin-polarised): 11 s on 4 vCPUs (AMD EPYC)."]}}